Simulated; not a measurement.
{"material": "amorphous Ta₀.₇Ca₀.₃O₁.₄₉N₀.₃₇ on GaN", "family": "amorphous insulators on GaN and silicon carbide", "design": {"channel": "GaN", "host": "Ta", "guest": "Ca", "share": 0.3, "nitrogen": 0.2}, "what": "one periodic stack of amorphous Ta₀.₇Ca₀.₃O₁.₄₉N₀.₃₇ and GaN(0001), with two interfaces", "formula": "Ca11Ga120Ta26H18N136O61", "method": "Quenched from the melt with the learned potential PET-MAD, and partly relaxed in r²SCAN with the channel's inner planes held. The barriers use this stack's line-up, HSE06 edges for the channel, and dielectric-dependent PBE0 edges for the vibrating glass. The channel is two mirrored halves, whose backs are capped with hydrogen and face each other across a gap.", "check_against_measurements": {"summary": "Barriers for holes were compared with 18 photoemission values from three groups, mostly of simple oxides on GaN. A change of insulator within one group's values was 0.63 eV off, against 1.03 eV for predicting no change, but among the metal oxides alone it was hardly better than predicting no change. Barriers for electrons failed the same check (1.6 eV off, no better than no change), and oxynitrides, the interface's own dipole and the other properties are unchecked.", "properties": {"barrier for holes": {"bar": "missed, with an error in a change of 0.63 eV, where 0.5 was allowed and predicting no change gives 1.03", "least_change_taken_as_resolved": "0.65 eV"}}, "failed": {"barrier for electrons": "an error in a change of 1.63 eV, against a bar of 0.50 and 1.60 for predicting no change"}}, "known_limit": "Against 12 measured cases on GaN and SiC, ten of this method's conduction edges were within about 0.8 eV, as often high as low. MgO's was about 3 eV too low, and that of an oxide of Al and Ti 1.5 eV too high. So a change in the barrier for electrons between insulators was no better than predicting none.", "caveats": ["By our own rule, a cell is partly crystallised if its cations' strongest Bragg peak is over half a perfect crystal's. Glassy ones have 0.15 to 0.4 of it, and some lie between.", "The hybrid's gaps of these glasses can miss those of real films by about 2 eV either way. Silica's is 9.9 eV against a measured 8.9 (Afanas'ev and Stesmans, 2000), and MgO's barriers on GaN are 2.3 eV for holes and 0.1 for electrons, against a measured 1.2 and 2.8 (Supardan and colleagues, 2019)."], "against_photoemission": "This very pair wasn't compared. In the check's Ta₂O₅ on GaN, the insulator's conduction edge over the channel's valence edge is 0.78 eV above one group's measured value, and the barrier for holes is 0.44 eV above one group's measured value. Nitrogen moves the valence edge, and this design may miss by another amount.", "quench_ps": 13.8, "partly_crystallised": false, "strongest_bragg_peak_of_the_cations": 0.232, "barriers_ev": {"electrons": 0.61, "holes": 0.84}, "r2scan_gap_at_one_k_point_ev": 2.275, "largest_force_left_ev_angstrom": 0.115, "structure_from_learned_potential": {"lattice_angstrom": [[9.567, 5.524, 0.0], [-9.567, 5.524, 0.0], [0.0, 0.0, 48.104]], "sites_fractional": [["Ga", 0.993, 0.4947, 0.5835], ["Ga", 0.1679, 0.8302, 0.5845], ["Ga", 0.9974, 0.9995, 0.5834], ["Ga", 0.1589, 0.3289, 0.583], ["Ga", 0.3318, 0.6654, 0.5833], ["Ga", 0.3325, 0.1643, 0.5832], ["Ga", 0.4964, 0.4982, 0.5807], ["Ga", 0.6641, 0.8374, 0.5813], ["Ga", 0.497, 0.9981, 0.5844], ["Ga", 0.6616, 0.3293, 0.5846], ["Ga", 0.833, 0.6665, 0.5818], ["Ga", 0.8279, 0.1643, 0.5836], ["N", 0.1613, 0.6609, 0.5703], ["N", 0.3304, 0.9973, 0.5702], ["N", 0.1664, 0.1651, 0.5701], ["N", 0.3279, 0.4965, 0.5701], ["N", 0.4956, 0.8327, 0.569], ["N", 0.4984, 0.3321, 0.5698], ["N", 0.6653, 0.6675, 0.5695], ["N", 0.8327, 0.0009, 0.569], ["N", 0.662, 0.1648, 0.5698], ["N", 0.8271, 0.4971, 0.5701], ["N", 0.0016, 0.8333, 0.5708], ["N", 0.9945, 0.3307, 0.5696], ["Ga", 0.1657, 0.6658, 0.5297], ["Ga", 0.3332, 0.9994, 0.5297], ["Ga", 0.167, 0.1665, 0.5295], ["Ga", 0.332, 0.4997, 0.5293], ["Ga", 0.4992, 0.8337, 0.529], ["Ga", 0.5004, 0.3326, 0.5292], ["Ga", 0.6669, 0.6672, 0.5289], ["Ga", 0.8337, 0.0008, 0.529], ["Ga", 0.666, 0.1663, 0.5296], ["Ga", 0.8322, 0.4989, 0.5294], ["Ga", 0.0011, 0.834, 0.5297], ["Ga", 0.999, 0.3329, 0.5293], ["N", 0.0, 0.5, 0.516], ["N", 0.1667, 0.8333, 0.516], ["N", 0.0, 0.0, 0.516], ["N", 0.1667, 0.3333, 0.516], ["N", 0.3333, 0.6667, 0.516], ["N", 0.3333, 0.1667, 0.516], ["N", 0.5, 0.5, 0.516], ["N", 0.6667, 0.8333, 0.516], ["N", 0.5, 0.0, 0.516], ["N", 0.6667, 0.3333, 0.516], ["N", 0.8333, 0.6667, 0.516], ["N", 0.8333, 0.1667, 0.516], ["Ga", 0.0, 0.5, 0.4753], ["Ga", 0.1667, 0.8333, 0.4753], ["Ga", 0.0, 0.0, 0.4753], ["Ga", 0.1667, 0.3333, 0.4753], ["Ga", 0.3333, 0.6667, 0.4753], ["Ga", 0.3333, 0.1667, 0.4753], ["Ga", 0.5, 0.5, 0.4753], ["Ga", 0.6667, 0.8333, 0.4753], ["Ga", 0.5, 0.0, 0.4753], ["Ga", 0.6667, 0.3333, 0.4753], ["Ga", 0.8333, 0.6667, 0.4753], ["Ga", 0.8333, 0.1667, 0.4753], ["N", 0.1667, 0.6667, 0.462], ["N", 0.3333, 1.0, 0.462], ["N", 0.1667, 0.1667, 0.462], ["N", 0.3333, 0.5, 0.462], ["N", 0.5, 0.8333, 0.462], ["N", 0.5, 0.3333, 0.462], ["N", 0.6667, 0.6667, 0.462], ["N", 0.8333, 1.0, 0.462], ["N", 0.6667, 0.1667, 0.462], ["N", 0.8333, 0.5, 0.462], ["N", 0.0, 0.8333, 0.462], ["N", 1.0, 0.3333, 0.462], ["Ga", 0.1667, 0.6667, 0.4213], ["Ga", 0.3333, 1.0, 0.4213], ["Ga", 0.1667, 0.1667, 0.4213], ["Ga", 0.3333, 0.5, 0.4213], ["Ga", 0.5, 0.8333, 0.4213], ["Ga", 0.5, 0.3333, 0.4213], ["Ga", 0.6667, 0.6667, 0.4213], ["Ga", 0.8333, 1.0, 0.4213], ["Ga", 0.6667, 0.1667, 0.4213], ["Ga", 0.8333, 0.5, 0.4213], ["Ga", 0.0, 0.8333, 0.4213], ["Ga", 1.0, 0.3333, 0.4213], ["N", 0.0, 0.5, 0.408], ["N", 0.1667, 0.8333, 0.408], ["N", 0.0, 0.0, 0.408], ["N", 0.1667, 0.3333, 0.408], ["N", 0.3333, 0.6667, 0.408], ["N", 0.3333, 0.1667, 0.408], ["N", 0.5, 0.5, 0.408], ["N", 0.6667, 0.8333, 0.408], ["N", 0.5, 0.0, 0.408], ["N", 0.6667, 0.3333, 0.408], ["N", 0.8333, 0.6667, 0.408], ["N", 0.8333, 0.1667, 0.408], ["Ga", 0.0, 0.5, 0.3673], ["Ga", 0.1667, 0.8333, 0.3673], ["Ga", 0.0, 0.0, 0.3673], ["Ga", 0.1667, 0.3333, 0.3673], ["Ga", 0.3333, 0.6667, 0.3673], ["Ga", 0.3333, 0.1667, 0.3673], ["Ga", 0.5, 0.5, 0.3673], ["Ga", 0.6667, 0.8333, 0.3673], ["Ga", 0.5, 0.0, 0.3673], ["Ga", 0.6667, 0.3333, 0.3673], ["Ga", 0.8333, 0.6667, 0.3673], ["Ga", 0.8333, 0.1667, 0.3673], ["N", 0.1667, 0.6667, 0.354], ["N", 0.3333, 1.0, 0.354], ["N", 0.1667, 0.1667, 0.354], ["N", 0.3333, 0.5, 0.354], ["N", 0.5, 0.8333, 0.354], ["N", 0.5, 0.3333, 0.354], ["N", 0.6667, 0.6667, 0.354], ["N", 0.8333, 1.0, 0.354], ["N", 0.6667, 0.1667, 0.354], ["N", 0.8333, 0.5, 0.354], ["N", 0.0, 0.8333, 0.354], ["N", 1.0, 0.3333, 0.354], ["H", 0.3333, 1.0, 0.3328], ["H", 0.1667, 0.1667, 0.3328], ["H", 0.3333, 0.5, 0.3328], ["H", 0.5, 0.8333, 0.3328], ["H", 0.6667, 0.6667, 0.3328], ["H", 0.6667, 0.1667, 0.3328], ["H", 0.8333, 0.5, 0.3328], ["H", 0.0, 0.8333, 0.3328], ["H", 1.0, 0.3333, 0.3328], ["Ga", 0.0, 0.5016, 0.9989], ["Ga", 0.1675, 0.8425, 0.999], ["Ga", 0.9988, 0.0015, 0.0018], ["Ga", 0.1684, 0.3332, 0.0013], ["Ga", 0.3372, 0.6653, 0.9994], ["Ga", 0.3375, 0.1695, 0.9984], ["Ga", 0.5009, 0.4989, 0.0001], ["Ga", 0.6645, 0.8319, 1.0], ["Ga", 0.4975, 0.002, 0.9998], ["Ga", 0.6691, 0.3379, 0.0025], ["Ga", 0.8332, 0.6715, 0.0004], ["Ga", 0.8263, 0.1628, 0.0019], ["N", 0.1695, 0.6716, 0.0114], ["N", 0.3342, 0.0033, 0.0137], ["N", 0.1695, 0.1666, 0.0133], ["N", 0.3329, 0.4994, 0.0138], ["N", 0.5002, 0.8356, 0.0129], ["N", 0.4994, 0.3336, 0.014], ["N", 0.6661, 0.6685, 0.0139], ["N", 0.8304, 0.9982, 0.0136], ["N", 0.6645, 0.1676, 0.0143], ["N", 0.8365, 0.506, 0.0131], ["N", 0.0002, 0.8356, 0.0141], ["N", 0.9971, 0.3314, 0.0134], ["Ga", 0.1674, 0.6677, 0.0529], ["Ga", 0.3334, 0.0006, 0.0538], ["Ga", 0.168, 0.1668, 0.0539], ["Ga", 0.3336, 0.5003, 0.0541], ["Ga", 0.5, 0.8337, 0.0536], ["Ga", 0.499, 0.3331, 0.0541], ["Ga", 0.6667, 0.6669, 0.054], ["Ga", 0.8327, 0.9993, 0.0543], ["Ga", 0.666, 0.1663, 0.0545], ["Ga", 0.8345, 0.5014, 0.0539], ["Ga", 0.0004, 0.8333, 0.0542], ["Ga", 0.9998, 0.3335, 0.0539], ["N", 0.0, 0.5, 0.0673], ["N", 0.1667, 0.8333, 0.0673], ["N", 0.0, 0.0, 0.0673], ["N", 0.1667, 0.3333, 0.0673], ["N", 0.3333, 0.6667, 0.0673], ["N", 0.3333, 0.1667, 0.0673], ["N", 0.5, 0.5, 0.0673], ["N", 0.6667, 0.8333, 0.0673], ["N", 0.5, 0.0, 0.0673], ["N", 0.6667, 0.3333, 0.0673], ["N", 0.8333, 0.6667, 0.0673], ["N", 0.8333, 0.1667, 0.0673], ["Ga", 0.0, 0.5, 0.108], ["Ga", 0.1667, 0.8333, 0.108], ["Ga", 0.0, 0.0, 0.108], ["Ga", 0.1667, 0.3333, 0.108], ["Ga", 0.3333, 0.6667, 0.108], ["Ga", 0.3333, 0.1667, 0.108], ["Ga", 0.5, 0.5, 0.108], ["Ga", 0.6667, 0.8333, 0.108], ["Ga", 0.5, 0.0, 0.108], ["Ga", 0.6667, 0.3333, 0.108], ["Ga", 0.8333, 0.6667, 0.108], ["Ga", 0.8333, 0.1667, 0.108], ["N", 0.1667, 0.6667, 0.1213], ["N", 0.3333, 1.0, 0.1213], ["N", 0.1667, 0.1667, 0.1213], ["N", 0.3333, 0.5, 0.1213], ["N", 0.5, 0.8333, 0.1213], ["N", 0.5, 0.3333, 0.1213], ["N", 0.6667, 0.6667, 0.1213], ["N", 0.8333, 1.0, 0.1213], ["N", 0.6667, 0.1667, 0.1213], ["N", 0.8333, 0.5, 0.1213], ["N", 0.0, 0.8333, 0.1213], ["N", 1.0, 0.3333, 0.1213], ["Ga", 0.1667, 0.6667, 0.162], ["Ga", 0.3333, 1.0, 0.162], ["Ga", 0.1667, 0.1667, 0.162], ["Ga", 0.3333, 0.5, 0.162], ["Ga", 0.5, 0.8333, 0.162], ["Ga", 0.5, 0.3333, 0.162], ["Ga", 0.6667, 0.6667, 0.162], ["Ga", 0.8333, 1.0, 0.162], ["Ga", 0.6667, 0.1667, 0.162], ["Ga", 0.8333, 0.5, 0.162], ["Ga", 0.0, 0.8333, 0.162], ["Ga", 1.0, 0.3333, 0.162], ["N", 0.0, 0.5, 0.1753], ["N", 0.1667, 0.8333, 0.1753], ["N", 0.0, 0.0, 0.1753], ["N", 0.1667, 0.3333, 0.1753], ["N", 0.3333, 0.6667, 0.1753], ["N", 0.3333, 0.1667, 0.1753], ["N", 0.5, 0.5, 0.1753], ["N", 0.6667, 0.8333, 0.1753], ["N", 0.5, 0.0, 0.1753], ["N", 0.6667, 0.3333, 0.1753], ["N", 0.8333, 0.6667, 0.1753], ["N", 0.8333, 0.1667, 0.1753], ["Ga", 0.0, 0.5, 0.216], ["Ga", 0.1667, 0.8333, 0.216], ["Ga", 0.0, 0.0, 0.216], ["Ga", 0.1667, 0.3333, 0.216], ["Ga", 0.3333, 0.6667, 0.216], ["Ga", 0.3333, 0.1667, 0.216], ["Ga", 0.5, 0.5, 0.216], ["Ga", 0.6667, 0.8333, 0.216], ["Ga", 0.5, 0.0, 0.216], ["Ga", 0.6667, 0.3333, 0.216], ["Ga", 0.8333, 0.6667, 0.216], ["Ga", 0.8333, 0.1667, 0.216], ["N", 0.1667, 0.6667, 0.2293], ["N", 0.3333, 1.0, 0.2293], ["N", 0.1667, 0.1667, 0.2293], ["N", 0.3333, 0.5, 0.2293], ["N", 0.5, 0.8333, 0.2293], ["N", 0.5, 0.3333, 0.2293], ["N", 0.6667, 0.6667, 0.2293], ["N", 0.8333, 1.0, 0.2293], ["N", 0.6667, 0.1667, 0.2293], ["N", 0.8333, 0.5, 0.2293], ["N", 0.0, 0.8333, 0.2293], ["N", 1.0, 0.3333, 0.2293], ["H", 0.3333, 1.0, 0.2505], ["H", 0.1667, 0.1667, 0.2505], ["H", 0.3333, 0.5, 0.2505], ["H", 0.5, 0.8333, 0.2505], ["H", 0.6667, 0.6667, 0.2505], ["H", 0.6667, 0.1667, 0.2505], ["H", 0.8333, 0.5, 0.2505], ["H", 0.0, 0.8333, 0.2505], ["H", 1.0, 0.3333, 0.2505], ["Ca", 0.1099, 0.4606, 0.6969], ["O", 0.9915, 0.016, 0.6211], ["O", 0.2506, 0.0272, 0.8188], ["O", 0.5008, 0.85, 0.668], ["O", 0.5032, 0.8346, 0.915], ["Ca", 0.9782, 0.4482, 0.7653], ["Ta", 0.8027, 0.0051, 0.8733], ["O", 0.0005, 0.3206, 0.91], ["O", 0.8343, 0.466, 0.6726], ["O", 0.6956, 0.8077, 0.7228], ["O", 0.3204, 0.5927, 0.8316], ["O", 0.1085, 0.6237, 0.7963], ["Ta", 0.989, 0.3153, 0.9486], ["O", 0.7555, 0.1443, 0.8615], ["O", 0.6445, 0.4469, 0.71], ["O", 0.9649, 0.5105, 0.7231], ["Ta", 0.7663, 0.2088, 0.8205], ["O", 0.1575, 0.4202, 0.7454], ["O", 0.357, 0.3307, 0.8578], ["O", 0.048, 0.5969, 0.8512], ["O", 0.6423, 0.6593, 0.6715], ["O", 0.9652, 0.3091, 0.6656], ["O", 0.1802, 0.8099, 0.6225], ["Ta", 0.8461, 0.9776, 0.7072], ["N", 0.6397, 0.146, 0.9128], ["Ta", 0.4751, 0.1449, 0.6478], ["O", 0.9466, 0.4722, 0.6212], ["O", 0.7993, 0.9879, 0.9133], ["O", 0.1444, 0.3143, 0.9631], ["N", 0.6602, 0.8376, 0.621], ["O", 0.135, 0.3071, 0.6209], ["Ca", 0.0826, 0.7858, 0.8229], ["Ta", 0.8469, 0.5754, 0.7111], ["Ta", 0.9903, 0.1531, 0.6444], ["O", 0.4722, 0.1291, 0.8645], ["Ta", 0.5261, 0.2052, 0.9424], ["O", 0.7487, 0.8886, 0.7739], ["Ta", 0.6291, 0.993, 0.9355], ["O", 0.3607, 0.6697, 0.9608], ["N", 0.8114, 0.6431, 0.7475], ["Ca", 0.189, 0.6987, 0.9432], ["N", 0.4926, 0.9925, 0.6238], ["Ca", 0.196, 0.0428, 0.6917], ["N", 0.5384, 0.319, 0.9049], ["N", 0.4271, 0.2486, 0.6776], ["Ca", 0.3963, 0.7231, 0.8738], ["O", 0.996, 0.0102, 0.9623], ["O", 0.6734, 0.6995, 0.9168], ["Ca", 0.4529, 0.4994, 0.8234], ["Ca", 0.3235, 0.3449, 0.6461], ["Ca", 0.4961, 0.6937, 0.698], ["N", 0.5156, 0.0279, 0.9605], ["Ta", 0.0313, 0.4729, 0.8854], ["O", 0.2026, 0.6705, 0.6719], ["Ta", 0.4919, 0.636, 0.9382], ["O", 0.9964, 0.8892, 0.9163], ["O", 0.6431, 0.664, 0.7985], ["N", 0.0436, 0.1503, 0.775], ["O", 0.9282, 0.8618, 0.8196], ["N", 0.5089, 0.5234, 0.9622], ["Ca", 0.1265, 0.1473, 0.8246], ["O", 0.2256, 0.1605, 0.9084], ["Ta", 0.6555, 0.2658, 0.8823], ["Ta", 0.3711, 0.3287, 0.8956], ["Ta", 0.1283, 0.525, 0.8262], ["O", 0.711, 0.3208, 0.8392], ["Ta", 0.151, 0.02, 0.9423], ["O", 0.6502, 0.3045, 0.6234], ["O", 0.3096, 0.2479, 0.7331], ["O", 0.6666, 0.8458, 0.9596], ["O", 0.6513, 0.1629, 0.6649], ["O", 0.1055, 0.4015, 0.8606], ["Ta", 0.3255, 0.8029, 0.6462], ["O", 0.566, 0.0705, 0.8118], ["N", 0.8187, 0.0087, 0.6686], ["O", 0.3617, 0.4638, 0.6897], ["O", 0.3003, 0.3527, 0.7939], ["O", 0.6617, 0.3371, 0.9641], ["N", 0.0047, 0.4829, 0.96], ["O", 0.5067, 0.5478, 0.7408], ["O", 0.8377, 0.4237, 0.8889], ["Ta", 0.4043, 0.022, 0.8332], ["O", 0.5072, 0.5135, 0.6199], ["Ta", 0.8281, 0.8298, 0.9363], ["O", 0.8179, 0.154, 0.9619], ["Ta", 0.7588, 0.8481, 0.8164], ["O", 0.8096, 0.0502, 0.8145], ["N", 0.8143, 0.155, 0.6229], ["Ta", 0.4516, 0.3738, 0.7064], ["O", 0.7892, 0.2227, 0.7791], ["O", 0.3321, 0.9769, 0.6659], ["N", 0.6798, 0.8347, 0.8531], ["O", 0.3189, 0.8415, 0.8448], ["O", 0.9766, 0.066, 0.8615], ["Ca", 0.9925, 0.6684, 0.6493], ["Ta", 0.8512, 0.091, 0.7682], ["O", 0.1826, 0.6288, 0.9002], ["Ta", 0.6767, 0.6872, 0.7554], ["N", 0.1655, 0.8798, 0.9603], ["Ta", 0.8222, 0.3308, 0.6472], ["O", 0.8368, 0.7166, 0.9632], ["O", 0.3616, 0.1784, 0.6215], ["O", 0.1275, 0.1785, 0.6701], ["O", 0.0096, 0.9905, 0.7164], ["N", 0.8412, 0.1142, 0.7301], ["N", 0.3481, 0.168, 0.9577], ["O", 0.385, 0.5036, 0.9072], ["Ta", 0.6623, 0.6759, 0.6346], ["O", 0.9706, 0.3485, 0.8148], ["Ta", 0.661, 0.9892, 0.6439], ["Ta", 0.2096, 0.2979, 0.76], ["O", 0.8229, 0.6738, 0.6213], ["O", 0.3389, 0.6783, 0.6212], ["O", 0.9498, 0.7343, 0.6909]]}, "structure_after_r2scan": {"lattice_angstrom": [[9.567, 5.524, 0.0], [-9.567, 5.524, 0.0], [0.0, 0.0, 48.104]], "sites_fractional": [["Ga", 0.993, 0.4942, 0.5836], ["Ga", 0.1676, 0.8298, 0.5845], ["Ga", 0.9974, 0.9989, 0.5832], ["Ga", 0.1586, 0.3281, 0.5831], ["Ga", 0.3314, 0.6652, 0.5833], ["Ga", 0.3327, 0.164, 0.5831], ["Ga", 0.496, 0.4973, 0.5807], ["Ga", 0.6639, 0.837, 0.5815], ["Ga", 0.4971, 0.9974, 0.5845], ["Ga", 0.662, 0.3287, 0.5846], ["Ga", 0.833, 0.6658, 0.5819], ["Ga", 0.8278, 0.1633, 0.5838], ["N", 0.1612, 0.6606, 0.5704], ["N", 0.3304, 0.9969, 0.5703], ["N", 0.1666, 0.1648, 0.57], ["N", 0.3276, 0.4961, 0.5702], ["N", 0.4955, 0.8318, 0.5691], ["N", 0.4989, 0.3318, 0.5698], ["N", 0.6653, 0.667, 0.5696], ["N", 0.8327, 0.0003, 0.569], ["N", 0.6624, 0.1646, 0.5699], ["N", 0.8272, 0.4966, 0.5702], ["N", 0.0014, 0.8326, 0.5708], ["N", 0.9945, 0.3302, 0.5698], ["Ga", 0.1658, 0.6658, 0.5298], ["Ga", 0.3333, 0.9994, 0.5297], ["Ga", 0.167, 0.1665, 0.5295], ["Ga", 0.3319, 0.4997, 0.5294], ["Ga", 0.4992, 0.8337, 0.5291], ["Ga", 0.5005, 0.3326, 0.5293], ["Ga", 0.6669, 0.6673, 0.5289], ["Ga", 0.8336, 0.0008, 0.5291], ["Ga", 0.666, 0.1662, 0.5297], ["Ga", 0.8322, 0.4988, 0.5295], ["Ga", 0.0011, 0.8339, 0.5297], ["Ga", 0.9989, 0.3328, 0.5295], ["N", 0.0, 0.5, 0.516], ["N", 0.1667, 0.8333, 0.516], ["N", 0.0, 0.0, 0.516], ["N", 0.1667, 0.3333, 0.516], ["N", 0.3333, 0.6667, 0.516], ["N", 0.3333, 0.1667, 0.516], ["N", 0.5, 0.5, 0.516], ["N", 0.6667, 0.8333, 0.516], ["N", 0.5, 0.0, 0.516], ["N", 0.6667, 0.3333, 0.516], ["N", 0.8333, 0.6667, 0.516], ["N", 0.8333, 0.1667, 0.516], ["Ga", 0.0, 0.5, 0.4753], ["Ga", 0.1667, 0.8333, 0.4753], ["Ga", 0.0, 0.0, 0.4753], ["Ga", 0.1667, 0.3333, 0.4753], ["Ga", 0.3333, 0.6667, 0.4753], ["Ga", 0.3333, 0.1667, 0.4753], ["Ga", 0.5, 0.5, 0.4753], ["Ga", 0.6667, 0.8333, 0.4753], ["Ga", 0.5, 0.0, 0.4753], ["Ga", 0.6667, 0.3333, 0.4753], ["Ga", 0.8333, 0.6667, 0.4753], ["Ga", 0.8333, 0.1667, 0.4753], ["N", 0.1667, 0.6667, 0.462], ["N", 0.3333, 1.0, 0.462], ["N", 0.1667, 0.1667, 0.462], ["N", 0.3333, 0.5, 0.462], ["N", 0.5, 0.8333, 0.462], ["N", 0.5, 0.3333, 0.462], ["N", 0.6667, 0.6667, 0.462], ["N", 0.8333, 1.0, 0.462], ["N", 0.6667, 0.1667, 0.462], ["N", 0.8333, 0.5, 0.462], ["N", 0.0, 0.8333, 0.462], ["N", 1.0, 0.3333, 0.462], ["Ga", 0.1667, 0.6667, 0.4213], ["Ga", 0.3333, 1.0, 0.4213], ["Ga", 0.1667, 0.1667, 0.4213], ["Ga", 0.3333, 0.5, 0.4213], ["Ga", 0.5, 0.8333, 0.4213], ["Ga", 0.5, 0.3333, 0.4213], ["Ga", 0.6667, 0.6667, 0.4213], ["Ga", 0.8333, 1.0, 0.4213], ["Ga", 0.6667, 0.1667, 0.4213], ["Ga", 0.8333, 0.5, 0.4213], ["Ga", 0.0, 0.8333, 0.4213], ["Ga", 1.0, 0.3333, 0.4213], ["N", 0.0, 0.5, 0.408], ["N", 0.1667, 0.8333, 0.408], ["N", 0.0, 0.0, 0.408], ["N", 0.1667, 0.3333, 0.408], ["N", 0.3333, 0.6667, 0.408], ["N", 0.3333, 0.1667, 0.408], ["N", 0.5, 0.5, 0.408], ["N", 0.6667, 0.8333, 0.408], ["N", 0.5, 0.0, 0.408], ["N", 0.6667, 0.3333, 0.408], ["N", 0.8333, 0.6667, 0.408], ["N", 0.8333, 0.1667, 0.408], ["Ga", 0.0, 0.5, 0.3673], ["Ga", 0.1667, 0.8333, 0.3673], ["Ga", 0.0, 0.0, 0.3673], ["Ga", 0.1667, 0.3333, 0.3673], ["Ga", 0.3333, 0.6667, 0.3673], ["Ga", 0.3333, 0.1667, 0.3673], ["Ga", 0.5, 0.5, 0.3673], ["Ga", 0.6667, 0.8333, 0.3673], ["Ga", 0.5, 0.0, 0.3673], ["Ga", 0.6667, 0.3333, 0.3673], ["Ga", 0.8333, 0.6667, 0.3673], ["Ga", 0.8333, 0.1667, 0.3673], ["N", 0.1667, 0.6667, 0.354], ["N", 0.3333, 1.0, 0.354], ["N", 0.1667, 0.1667, 0.354], ["N", 0.3333, 0.5, 0.354], ["N", 0.5, 0.8333, 0.354], ["N", 0.5, 0.3333, 0.354], ["N", 0.6667, 0.6667, 0.354], ["N", 0.8333, 1.0, 0.354], ["N", 0.6667, 0.1667, 0.354], ["N", 0.8333, 0.5, 0.354], ["N", 0.0, 0.8333, 0.354], ["N", 1.0, 0.3333, 0.354], ["H", 0.3333, 1.0, 0.3328], ["H", 0.1667, 0.1667, 0.3328], ["H", 0.3333, 0.5, 0.3328], ["H", 0.5, 0.8333, 0.3328], ["H", 0.6667, 0.6667, 0.3328], ["H", 0.6667, 0.1667, 0.3328], ["H", 0.8333, 0.5, 0.3328], ["H", 0.0, 0.8333, 0.3328], ["H", 1.0, 0.3333, 0.3328], ["Ga", 0.0033, 0.5023, 0.9982], ["Ga", 0.1707, 0.8428, 0.9984], ["Ga", 0.0029, 0.0026, 0.0017], ["Ga", 0.1711, 0.3335, 0.0013], ["Ga", 0.3404, 0.6659, 0.9994], ["Ga", 0.3413, 0.1706, 0.9982], ["Ga", 0.5041, 0.5004, 0.0001], ["Ga", 0.6684, 0.8338, 0.0], ["Ga", 0.5007, 0.003, 0.9997], ["Ga", 0.6711, 0.3379, 0.0026], ["Ga", 0.8357, 0.6722, 0.0004], ["Ga", 0.8298, 0.1641, 0.0018], ["N", 0.1724, 0.672, 0.0111], ["N", 0.3369, 0.0039, 0.0135], ["N", 0.1728, 0.1673, 0.0132], ["N", 0.3355, 0.5001, 0.0138], ["N", 0.5035, 0.8364, 0.0128], ["N", 0.5025, 0.3347, 0.014], ["N", 0.6692, 0.6701, 0.0139], ["N", 0.8345, 0.9997, 0.0135], ["N", 0.6677, 0.1684, 0.0143], ["N", 0.8394, 0.5065, 0.0128], ["N", 0.0036, 0.8365, 0.0138], ["N", 0.0002, 0.3326, 0.0133], ["Ga", 0.1677, 0.6679, 0.0528], ["Ga", 0.3337, 0.0007, 0.0536], ["Ga", 0.1684, 0.1669, 0.0539], ["Ga", 0.3338, 0.5003, 0.0541], ["Ga", 0.5004, 0.8339, 0.0536], ["Ga", 0.4992, 0.333, 0.0541], ["Ga", 0.667, 0.6672, 0.0541], ["Ga", 0.8332, 0.9995, 0.0543], ["Ga", 0.6662, 0.1663, 0.0545], ["Ga", 0.8349, 0.5015, 0.0538], ["Ga", 0.0009, 0.8335, 0.054], ["Ga", 0.0001, 0.3337, 0.0539], ["N", 0.0, 0.5, 0.0673], ["N", 0.1667, 0.8333, 0.0673], ["N", 0.0, 0.0, 0.0673], ["N", 0.1667, 0.3333, 0.0673], ["N", 0.3333, 0.6667, 0.0673], ["N", 0.3333, 0.1667, 0.0673], ["N", 0.5, 0.5, 0.0673], ["N", 0.6667, 0.8333, 0.0673], ["N", 0.5, 0.0, 0.0673], ["N", 0.6667, 0.3333, 0.0673], ["N", 0.8333, 0.6667, 0.0673], ["N", 0.8333, 0.1667, 0.0673], ["Ga", 0.0, 0.5, 0.108], ["Ga", 0.1667, 0.8333, 0.108], ["Ga", 0.0, 0.0, 0.108], ["Ga", 0.1667, 0.3333, 0.108], ["Ga", 0.3333, 0.6667, 0.108], ["Ga", 0.3333, 0.1667, 0.108], ["Ga", 0.5, 0.5, 0.108], ["Ga", 0.6667, 0.8333, 0.108], ["Ga", 0.5, 0.0, 0.108], ["Ga", 0.6667, 0.3333, 0.108], ["Ga", 0.8333, 0.6667, 0.108], ["Ga", 0.8333, 0.1667, 0.108], ["N", 0.1667, 0.6667, 0.1213], ["N", 0.3333, 1.0, 0.1213], ["N", 0.1667, 0.1667, 0.1213], ["N", 0.3333, 0.5, 0.1213], ["N", 0.5, 0.8333, 0.1213], ["N", 0.5, 0.3333, 0.1213], ["N", 0.6667, 0.6667, 0.1213], ["N", 0.8333, 1.0, 0.1213], ["N", 0.6667, 0.1667, 0.1213], ["N", 0.8333, 0.5, 0.1213], ["N", 0.0, 0.8333, 0.1213], ["N", 1.0, 0.3333, 0.1213], ["Ga", 0.1667, 0.6667, 0.162], ["Ga", 0.3333, 1.0, 0.162], ["Ga", 0.1667, 0.1667, 0.162], ["Ga", 0.3333, 0.5, 0.162], ["Ga", 0.5, 0.8333, 0.162], ["Ga", 0.5, 0.3333, 0.162], ["Ga", 0.6667, 0.6667, 0.162], ["Ga", 0.8333, 1.0, 0.162], ["Ga", 0.6667, 0.1667, 0.162], ["Ga", 0.8333, 0.5, 0.162], ["Ga", 0.0, 0.8333, 0.162], ["Ga", 1.0, 0.3333, 0.162], ["N", 0.0, 0.5, 0.1753], ["N", 0.1667, 0.8333, 0.1753], ["N", 0.0, 0.0, 0.1753], ["N", 0.1667, 0.3333, 0.1753], ["N", 0.3333, 0.6667, 0.1753], ["N", 0.3333, 0.1667, 0.1753], ["N", 0.5, 0.5, 0.1753], ["N", 0.6667, 0.8333, 0.1753], ["N", 0.5, 0.0, 0.1753], ["N", 0.6667, 0.3333, 0.1753], ["N", 0.8333, 0.6667, 0.1753], ["N", 0.8333, 0.1667, 0.1753], ["Ga", 0.0, 0.5, 0.216], ["Ga", 0.1667, 0.8333, 0.216], ["Ga", 0.0, 0.0, 0.216], ["Ga", 0.1667, 0.3333, 0.216], ["Ga", 0.3333, 0.6667, 0.216], ["Ga", 0.3333, 0.1667, 0.216], ["Ga", 0.5, 0.5, 0.216], ["Ga", 0.6667, 0.8333, 0.216], ["Ga", 0.5, 0.0, 0.216], ["Ga", 0.6667, 0.3333, 0.216], ["Ga", 0.8333, 0.6667, 0.216], ["Ga", 0.8333, 0.1667, 0.216], ["N", 0.1667, 0.6667, 0.2293], ["N", 0.3333, 1.0, 0.2293], ["N", 0.1667, 0.1667, 0.2293], ["N", 0.3333, 0.5, 0.2293], ["N", 0.5, 0.8333, 0.2293], ["N", 0.5, 0.3333, 0.2293], ["N", 0.6667, 0.6667, 0.2293], ["N", 0.8333, 1.0, 0.2293], ["N", 0.6667, 0.1667, 0.2293], ["N", 0.8333, 0.5, 0.2293], ["N", 0.0, 0.8333, 0.2293], ["N", 1.0, 0.3333, 0.2293], ["H", 0.3333, 1.0, 0.2505], ["H", 0.1667, 0.1667, 0.2505], ["H", 0.3333, 0.5, 0.2505], ["H", 0.5, 0.8333, 0.2505], ["H", 0.6667, 0.6667, 0.2505], ["H", 0.6667, 0.1667, 0.2505], ["H", 0.8333, 0.5, 0.2505], ["H", 0.0, 0.8333, 0.2505], ["H", 1.0, 0.3333, 0.2505], ["Ca", 0.1065, 0.4599, 0.6967], ["O", 0.9916, 0.0132, 0.6209], ["O", 0.2567, 0.0238, 0.819], ["O", 0.4987, 0.8492, 0.6682], ["O", 0.5078, 0.8317, 0.9149], ["Ca", 0.9787, 0.4504, 0.7656], ["Ta", 0.814, 0.0083, 0.8735], ["O", 0.0123, 0.3184, 0.9096], ["O", 0.8377, 0.4623, 0.6732], ["O", 0.6925, 0.7984, 0.723], ["O", 0.3284, 0.5875, 0.831], ["O", 0.1188, 0.6271, 0.7962], ["Ta", 0.9948, 0.3138, 0.9482], ["O", 0.7697, 0.1478, 0.8609], ["O", 0.6441, 0.4417, 0.7105], ["O", 0.9685, 0.514, 0.7235], ["Ta", 0.774, 0.2088, 0.8199], ["O", 0.1529, 0.4139, 0.7456], ["O", 0.3802, 0.3363, 0.8585], ["O", 0.0604, 0.5972, 0.8509], ["O", 0.6386, 0.6566, 0.6714], ["O", 0.9667, 0.3058, 0.6653], ["O", 0.1783, 0.8099, 0.6226], ["Ta", 0.8468, 0.9652, 0.7068], ["N", 0.651, 0.1441, 0.9125], ["Ta", 0.4759, 0.1449, 0.6476], ["O", 0.9464, 0.4703, 0.6212], ["O", 0.807, 0.9869, 0.9136], ["O", 0.1485, 0.3114, 0.9631], ["N", 0.6584, 0.8356, 0.6211], ["O", 0.1341, 0.3041, 0.621], ["Ca", 0.0886, 0.784, 0.8228], ["Ta", 0.8443, 0.5709, 0.7114], ["Ta", 0.9912, 0.1491, 0.6445], ["O", 0.4826, 0.1251, 0.8649], ["Ta", 0.5315, 0.2025, 0.9421], ["O", 0.7417, 0.8843, 0.7743], ["Ta", 0.6337, 0.9906, 0.9352], ["O", 0.3672, 0.6678, 0.9608], ["N", 0.8092, 0.6374, 0.7481], ["Ca", 0.2007, 0.6988, 0.9416], ["N", 0.4926, 0.9903, 0.6238], ["Ca", 0.2044, 0.0474, 0.6929], ["N", 0.5523, 0.3201, 0.9051], ["N", 0.4317, 0.251, 0.6773], ["Ca", 0.4129, 0.7252, 0.8722], ["O", 0.0051, 0.0097, 0.9621], ["O", 0.6777, 0.6976, 0.9168], ["Ca", 0.4538, 0.4865, 0.8217], ["Ca", 0.3239, 0.3446, 0.6462], ["Ca", 0.4938, 0.6926, 0.6979], ["N", 0.5211, 0.0259, 0.9604], ["Ta", 0.0419, 0.4693, 0.8847], ["O", 0.1997, 0.6705, 0.672], ["Ta", 0.4956, 0.6304, 0.938], ["O", 0.9992, 0.8845, 0.9162], ["O", 0.6463, 0.6616, 0.7992], ["N", 0.0395, 0.1395, 0.7731], ["O", 0.9352, 0.8639, 0.8185], ["N", 0.5128, 0.5193, 0.9622], ["Ca", 0.1149, 0.129, 0.8213], ["O", 0.2393, 0.1473, 0.9071], ["Ta", 0.6663, 0.2665, 0.8822], ["Ta", 0.3816, 0.3237, 0.896], ["Ta", 0.1375, 0.5242, 0.8254], ["O", 0.7195, 0.3208, 0.8393], ["Ta", 0.157, 0.0162, 0.9415], ["O", 0.6515, 0.3033, 0.6235], ["O", 0.308, 0.2413, 0.7323], ["O", 0.6754, 0.8481, 0.9599], ["O", 0.6521, 0.1602, 0.6647], ["O", 0.1061, 0.393, 0.8588], ["Ta", 0.3235, 0.8031, 0.6462], ["O", 0.5737, 0.0723, 0.8116], ["N", 0.8188, 0.0034, 0.6686], ["O", 0.362, 0.4625, 0.6898], ["O", 0.2898, 0.3395, 0.7938], ["O", 0.6644, 0.3328, 0.9641], ["N", 0.014, 0.4831, 0.9593], ["O", 0.505, 0.5384, 0.742], ["O", 0.8491, 0.4232, 0.8889], ["Ta", 0.4125, 0.0215, 0.8331], ["O", 0.5056, 0.5122, 0.6197], ["Ta", 0.8324, 0.8286, 0.9363], ["O", 0.8245, 0.1548, 0.9621], ["Ta", 0.7636, 0.8478, 0.8161], ["O", 0.8212, 0.0531, 0.8142], ["N", 0.8145, 0.1521, 0.6231], ["Ta", 0.4516, 0.3732, 0.7066], ["O", 0.7913, 0.2206, 0.7782], ["O", 0.3326, 0.978, 0.6657], ["N", 0.6873, 0.8394, 0.8531], ["O", 0.3321, 0.841, 0.8444], ["O", 0.9861, 0.0635, 0.8617], ["Ca", 0.9906, 0.6672, 0.6496], ["Ta", 0.848, 0.0862, 0.7669], ["O", 0.1965, 0.6235, 0.8991], ["Ta", 0.6742, 0.6815, 0.756], ["N", 0.1751, 0.878, 0.9593], ["Ta", 0.8235, 0.3279, 0.6471], ["O", 0.8401, 0.7147, 0.9632], ["O", 0.3635, 0.1791, 0.6214], ["O", 0.1288, 0.1749, 0.6701], ["O", 0.0123, 0.9842, 0.7164], ["N", 0.8364, 0.1017, 0.7289], ["N", 0.3542, 0.1675, 0.9576], ["O", 0.3903, 0.4958, 0.9079], ["Ta", 0.6611, 0.6735, 0.6344], ["O", 0.9754, 0.3527, 0.8127], ["Ta", 0.661, 0.9869, 0.6445], ["Ta", 0.206, 0.2908, 0.7591], ["O", 0.8224, 0.6719, 0.6212], ["O", 0.3363, 0.6781, 0.6213], ["O", 0.9357, 0.729, 0.6906]]}, "definitions": "The barrier for holes is the channel's valence edge less the insulator's, and that for electrons is the insulator's conduction edge less the channel's. By our own rule, the glass's valence edge passes over one filled level for every 20 anions, which in oxides usually puts it 0.2 to 0.7 eV under the highest, and with nitrogen can put it further. Its conduction edge passes over up to as many empty levels that are spread over fewer than ten atoms.", "run_times": ["r²SCAN and HSE06 on the channel's crystal (4 atoms): 11 s on 16 vCPUs (Intel Xeon).", "melt, quench and vibrations of the glass with PET-MAD, 6 runs (103 atoms): 727 to 2,045 s each on 4 vCPUs (AMD EPYC, Intel Xeon).", "r²SCAN relaxation of the glass in the DFT code, 6 runs (103 atoms): 327 to 917 s each on 16 vCPUs (Intel Xeon).", "levels of the glass in the DFT code, once with HSE06 and twice with dielectric-dependent PBE0, 6 runs (103 atoms): 311 to 1,018 s each on 16 vCPUs (Intel Xeon).", "melt and quench of the insulator on the channel with PET-MAD, 10 runs (282 atoms): 662 to 3,129 s each on 16 vCPUs (AMD EPYC, Intel Xeon).", "r²SCAN relaxation of the stack in the DFT code, 10 runs (372 atoms): 605 to 873 s each on 16 vCPUs (Intel Xeon)."]}